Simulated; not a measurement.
{"formula": "Sr4MgPd", "space_group": "C2/c", "property": "plasma frequency and Fermi velocity", "method": {"name": "r²SCAN", "program": "The DFT code and BoltzTraP2 26.3.1", "known_error": "In our tests on 28 metals, its plasma frequencies missed the measured ones by 13% in the median and were mostly too high, most of all in the magnets Fe and FeSn, at 1.7 and 2.6 times the measured."}, "notes": ["BoltzTraP2 interpolated the bands from 2741 irreducible k-points. The sums over the Fermi surface are at 300 K, without spin–orbit coupling. The plasma frequency is Drude's, unscreened. All electrons are taken to have one mean free path λ, which isn't calculated. Correlations that make electrons heavier are left out."], "values": {"plasma_frequency_eV": 2.48, "rms_fermi_velocity_1e5_m_per_s": 3.4, "resistivity_times_mean_free_path_1e-16_ohm_m2": 28.9, "lowest_plasma_frequency_eV": 2.29, "highest_plasma_frequency_eV": 2.66, "resistivity_times_mean_free_path_along_best_axis_1e-16_ohm_m2": 25.8, "resistivity_times_mean_free_path_along_worst_axis_1e-16_ohm_m2": 32.2}, "structure": {"cell": {"a": 9.89, "b": 14.352, "c": 7.041, "beta": 108.15}, "sites": [["Sr", "8f", 0.105, 0.1637, 0.0465], ["Sr", "8f", 0.2159, 0.4178, 0.3847], ["Mg", "4e", 0, 0.6274, 0.25], ["Pd", "4e", 0, 0.001, 0.25]], "relaxed_in": "r²SCAN", "starting_structure": "a calculated one from the Alexandria database"}, "ground_state": {"method": "r²SCAN", "program": "dft", "energy_above_hull_meV_per_atom": 73, "magnetic_order": "none"}, "notes_on_the_results": {"notes": ["The plasma frequency is 2.66 eV at 4° from the normal to the bc plane, 2.48 along b and 2.29 at 4° from c, with a root mean square of 2.48. On their own k-mesh, these sums have 0.81 states per eV and atom at the Fermi level.", "The resistivity times λ is 25.8 × 10⁻¹⁶ Ω m² at 3° from the normal to the bc plane, 29.3 along b and 32.2 at 3° from c, with a harmonic mean of 28.9."]}, "run_times": {"this_property": ["r²SCAN single point with band energies, 10 runs (12 atoms, 96 k-points): from 13 s (bands at 53 k-points) to 83 s (bands at 1,371 k-points) on 16 vCPUs (AMD EPYC), summing to 5.9 min.", "BoltzTraP2, band interpolation and Boltzmann transport, 5 runs (12 atoms, 8 bands): from 2 s (366 irreducible k-points) to 41 s (2,741 irreducible k-points) on 4 vCPUs (AMD EPYC), summing to 55 s.", "Together these used 98 vCPU-minutes."]}}